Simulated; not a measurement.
{"series": "Guests put into the same voids of amorphous MoN, in which only the guest changes", "guest": "Al", "host": "amorphous MoN", "what": "One extra Al atom, put in turn into each cell's roomiest void and the roomiest that lies 4.5 Å or more from that, and the lowest way that was found out of the place in which it comes to rest. That can be the site of a host atom, which it has pushed away. These are single hops, often uphill or with neighbours moving too, and not a path across the film.", "method": "Plane-wave PAW DFT in our DFT code, in neutral cells at the host's own lattice, with a Gaussian smearing of 0.1 eV and no vibrational terms. r²SCAN relaxed the atoms to about 0.025 eV/Å, and ran climbing-image elastic bands to 0.06, at the one k-point (¼, ¼, ¼) and without the program's default test that a top has only one unstable direction. Its energies are single points with a search for lower electronic states, on a shifted 2×2×2 mesh, with a smooth cutoff centred on 510 eV, and are extrapolated to no smearing. PBEsol and RPBE have the same structures, scaled to the host's volume in that functional, with no relaxation or search of their own, so a very low barrier can come out negative. They start from r²SCAN's state, or for a foreign guest from V to Ni afresh, with a moment on it.", "search": "The learned potential PET-MAD-S 1.6 let the guest fall, up to six times, to any lower state that it found within 2 Å or behind a barrier under 0.3 eV. It then pulled it in up to 16 directions until it rested in a well 2 Å or more away, and relaxed up to six of those paths. r²SCAN ran up to four of the lowest. From r²SCAN's start, another learned potential then made bands to up to 32 points around the guest, and r²SCAN ran up to three of the lowest. Where r²SCAN met a lower start, both searches proposed again from there, for up to six rounds in all. r²SCAN's lowest band from the last start that moves the guest 1.8 Å or more is given, with any that ends in a well preferred.", "definitions": "The solution energy is the cell's with the guest, less the host's and that of an atom of the guest's element. Where the host relaxed to a lower state once the guest was taken out, that state is the reference (host_settled_by_eV). The barrier is the path's top over its start, and the top over the element is the sum of those two. Any settling of the glass along the path counts in its top and end. Where the guest's resting place includes the chief moves of a still lower state, which the same cell reached once a guest was taken out in another run, that one is the reference (host_settled_in_another_run_by_eV). An element's reference is its crystal, relaxed in each functional: face-centred cubic Al. A rate is (kT/h) exp(−barrier/kT), with that prefactor assumed, for a guest that is already at the start. It ignores the hop back, and so is no rate of diffusion. Neighbours lie within 0.45 Å of the sum of the two covalent radii. Charges and volumes are Bader's, and are null where the program warned of unstable basins at or beside the guest, and for Be, whose charges proved erratic. Moments are Hirshfeld's, and in a host that is otherwise no magnet a small one on the cell alone may be an artefact. atoms_near lists those within 3.6 Å of the guest, by their x, y and z from it in Å. band is at the one k-point, and gives each image's distance of the guest from its start in Å, and its energy in eV. Of the other bands, an unfinished one was usually stopped as too high, so its top is no saddle, and one to no well ends under 0.05 eV below its top. band's_warnings are the program's own codes. estimated_change_at_a_relaxed_volume_eV comes from the pressures and the bulk modulus, and isn't included in any value.", "lab_check": "This missed its check. It rests on three loose measurements of Cu's activation energy, with a mark of 25% on average. The last probably includes the energy of solution, and our mean top over the element is 58% under it. We found no value that we could use for amorphous Ta–N, Ta–Si–N, Ti–Si–N, W–N or a carbide. In 32 scored cases in metallic glasses the same barrier was on average 53% off, and too low in all. So these single hops' barriers and rates shouldn't be taken for those of long-range diffusion. No solution energy was checked.", "known_errors": "Sites differ, so in nitrides and carbides a case's mean solution energy has a standard error of about 0.24 eV (34% of its typical size), and its mean barrier one of 0.23 eV (18%). In other hosts those are 0.16 eV (26%) and 0.18 eV (16%). A missed path leaves a barrier too high, and a missed site leaves a solution energy too high and usually its barrier too low. A settling of the glass that no run exposed counts as binding, and leaves a solution energy too low. The later rounds of the search lowered the first round's top by over 0.1 eV in 161 of 791 voids. In 5% of hops the motion across the top is chiefly the host's, so the barrier of the guest's own step may differ. In 15 cases, a search twice as hard from another seed moved 90 solution energies by a mean of 0.24 eV (31% of their mean size): 22 down and 14 up by over 0.1 eV, and at worst by 2.0. It moved 88 barriers by a mean of 0.29 eV (22% of their mean size): 22 down and 24 up by over 0.1 eV, and at worst by 2.5. It moved those 15 cases' mean barriers by a mean of 0.16 eV (12% of their mean size). Going from the one k-point to the mesh moved 1309 barriers of voids and vacancies by a mean of 0.05 eV (5% of their mean size), and a 3×3×3 mesh then moved 16 voids' barriers by a mean of 0.02 eV (1% of their mean size). VASP's r²SCAN, on the same structures, differed from 23 barriers by a mean of 0.005 eV (0.5% of their mean size). The test of a top's order left 13 voids' barriers unchanged, 12 of them in metallic glasses. Three more, in trial cells of nitrides, gave no comparison, as the repeat found a lower start. No larger cell was tried.", "the_host": {"cells": "3 periodic cells with no surface, chosen from four or five for a low energy and no strong Bragg peak, though so small a cell can be partly ordered or demixed. Learned potentials quenched them from the melt (NEP89, under 1 GPa, at about 400 K/ps; PET-MAD-S 1.6 at about 200 K/ps), with springs to keep hot anions from pairing. The learned PET-MAD-S 1.6 annealed each briefly and kept whichever of 430 or more local disturbances, swaps of unlike atoms among them, lowered it, and r²SCAN relaxed it to about zero stress. Such a glass can still settle further, and a deposited film can be more porous, less pure or crystalline.", "atoms_in_a_cell": {"Mo": 56, "N": 56}, "in_r²SCAN_without_spin": {"density_g_cm3": 7.95, "one_cell's_rough_bulk_modulus_GPa": 240, "states_at_the_Fermi_level_per_eV_and_atom": 0.39, "mean_Bader_charges_e": {"Mo": 1.4, "N": -1.4}}}, "over_the_voids": {"barrier_eV": {"count": 6, "mean": {"r²SCAN": 1.59, "PBEsol": 1.67, "RPBE": 1.54}, "r²SCAN's_range": [0.83, 2.4], "r²SCAN's_standard_error": 0.25, "methods'_agreement_beyond_0.05_eV": {"on_each_member's_sign": {"agree": 6, "disagree": 0}, "on_each_pair's_order": {"agree": 12, "disagree": 1, "too_close_to_tell": 2}}}}, "voids": [{"cell": 1, "solution_energy_eV": {"r²SCAN": -0.91, "PBEsol": -1.02, "RPBE": -0.47}, "barrier_eV": {"r²SCAN": 2.4, "PBEsol": 2.7, "RPBE": 2.19}, "top_over_the_element_eV": {"r²SCAN": 1.49, "PBEsol": 1.68, "RPBE": 1.72}, "end_over_start_eV": {"r²SCAN": 1.61, "PBEsol": 2.06, "RPBE": 1.61}, "log10_of_the_hop's_rate_per_s": {"100 °C": {"r²SCAN": -19.5, "PBEsol": -23.6, "RPBE": -16.6, "spread": 7.0}, "400 °C": {"r²SCAN": -4.8, "PBEsol": -7.1, "RPBE": -3.2, "spread": 3.9}}, "in_r²SCAN": {"start's_distance_from_the_void_Å": 1.0, "at_the_start": {"neighbours": {"Mo": {"count": 3, "shortest_Å": 2.55, "mean_Å": 2.74}, "N": {"count": 4, "shortest_Å": 1.85, "mean_Å": 1.92}}, "charge_e": 2.47, "volume_Å³": 4.0, "moment_μB": 0.0, "atoms_near": "N -1.18 -0.65 1.27; N 0.01 -1.59 -0.99; N -0.01 1.98 0.14; N 1.68 0.07 1.06; Mo 1.96 1.52 -0.59; N 0.91 1.12 -2.23; Mo 0.32 -0.27 2.79; Mo -0.57 -2.66 0.81; N -2.59 -0.15 -1.34; Mo -3.09 -0.84 0.43; Mo -1.96 -2.00 -1.72; Mo -0.24 2.90 -1.62; Mo 2.31 -1.82 1.64; Mo 1.68 -2.86 -0.94; N -3.07 1.27 0.98; N -0.88 1.67 2.91; Mo -1.59 2.80 1.33; N -1.57 1.78 -2.57"}, "host_atoms_displaced_over_1_Å_at_the_start": {}, "rise_in_the_cell's_pressure_on_insertion_GPa": 0.47, "estimated_change_at_a_relaxed_volume_eV": {"solution_energy": 0.0, "barrier": -0.07}, "at_the_top": {"neighbours": {"Mo": {"count": 6, "shortest_Å": 2.57, "mean_Å": 2.93}, "N": {"count": 4, "shortest_Å": 1.81, "mean_Å": 1.94}}, "charge_e": 2.46, "volume_Å³": 4.1, "moment_μB": 0.0, "cell's_moment_μB": 0.5, "atoms_near": "N -1.23 -1.29 -0.28; N 0.33 0.78 -1.62; N 1.30 0.72 1.15; N -0.88 2.03 0.45; Mo 1.14 2.28 -0.24; Mo -2.44 0.92 0.90; N -1.64 0.00 2.35; Mo -1.43 -2.05 1.57; N 2.67 -0.04 -1.27; Mo -0.06 1.72 2.51; N 0.32 -1.80 2.45; Mo 1.44 -0.55 -2.67; Mo -0.25 -3.09 -0.61; N 1.60 -2.78 0.05; Mo 3.19 -0.05 0.60; N 0.32 -2.23 -2.49; Mo -0.95 1.29 -3.09"}, "moving_most_across_the_top": "the guest", "at_the_end": {"neighbours": {"Mo": {"count": 4, "shortest_Å": 2.62, "mean_Å": 2.79}, "N": {"count": 5, "shortest_Å": 1.84, "mean_Å": 1.95}}, "charge_e": 2.52, "volume_Å³": 3.6, "moment_μB": 0.0}, "jump_Å": 2.65, "neighbours_left_behind": 6, "other_atoms_that_moved_over_1_Å": ["Mo 2.1"], "band": [[0.0, 0.0], [0.5, 0.12], [0.7, 0.34], [0.8, 0.54], [1.1, 1.0], [1.5, 1.22], [1.8, 1.75], [2.3, 2.36], [2.5, 2.0], [2.5, 1.62], [2.6, 1.51]], "other_bands'_tops_eV": ["2.89", "3.07", "2.42 (to no well)", "2.42 (to no well)", "2.53 (unfinished)"], "moved_with_spin": false, "rise_in_the_cell's_pressure_from_start_to_top_GPa": 1.57}}, {"cell": 1, "solution_energy_eV": {"r²SCAN": -0.96, "PBEsol": -1.09, "RPBE": -0.65}, "barrier_eV": {"r²SCAN": 1.04, "PBEsol": 0.95, "RPBE": 0.94}, "top_over_the_element_eV": {"r²SCAN": 0.07, "PBEsol": -0.14, "RPBE": 0.29}, "end_over_start_eV": {"r²SCAN": 0.57, "PBEsol": 0.51, "RPBE": 0.7}, "log10_of_the_hop's_rate_per_s": {"100 °C": {"r²SCAN": -1.1, "PBEsol": 0.1, "RPBE": 0.2, "spread": 1.3}, "400 °C": {"r²SCAN": 5.4, "PBEsol": 6.0, "RPBE": 6.1, "spread": 0.7}}, "host_settled_by_eV": {"r²SCAN": 0.1}, "in_r²SCAN": {"start's_distance_from_the_void_Å": 1.7, "at_the_start": {"neighbours": {"Mo": {"count": 6, "shortest_Å": 2.55, "mean_Å": 2.8}, "N": {"count": 4, "shortest_Å": 1.87, "mean_Å": 2.03}}, "charge_e": 2.32, "volume_Å³": 4.7, "moment_μB": 0.0, "atoms_near": "N -1.48 1.00 -0.57; N 1.87 -0.41 -0.21; N 0.35 -0.42 1.95; N 0.17 -0.63 -2.21; Mo 0.96 -2.20 -0.88; Mo 1.96 0.83 1.65; Mo -0.99 -2.22 1.36; Mo -0.76 1.11 -2.52; Mo -2.48 1.12 1.05; Mo 2.02 0.25 -2.20; N -2.46 -0.76 1.55; N 2.29 2.31 0.23; N -0.84 -3.21 -0.35; Mo 1.62 -2.22 2.10; N -1.33 1.55 2.92"}, "host_atoms_displaced_over_1_Å_at_the_start": {}, "rise_in_the_cell's_pressure_on_insertion_GPa": 1.09, "estimated_change_at_a_relaxed_volume_eV": {"solution_energy": -0.01, "barrier": 0.0}, "at_the_top": {"neighbours": {"Mo": {"count": 6, "shortest_Å": 2.58, "mean_Å": 2.76}, "N": {"count": 3, "shortest_Å": 1.85, "mean_Å": 2.14}}, "charge_e": 1.84, "volume_Å³": 7.5, "moment_μB": 0.0, "atoms_near": "N -1.65 -0.70 -0.48; N 2.09 0.65 0.25; N -0.10 2.33 -0.36; Mo 1.43 1.48 -1.55; Mo -0.83 -0.65 -2.39; Mo 1.79 -0.92 1.70; Mo 1.02 2.11 1.34; N 1.79 -2.10 -0.08; Mo -2.51 -0.56 1.24; N 0.32 -2.20 2.22; Mo 1.94 -1.45 -2.05; N 0.11 -2.38 -2.15; N 1.17 0.78 2.90; N -1.41 -0.17 3.13"}, "moving_most_across_the_top": "the guest", "at_the_end": {"neighbours": {"Mo": {"count": 6, "shortest_Å": 2.72, "mean_Å": 2.99}, "N": {"count": 4, "shortest_Å": 1.88, "mean_Å": 1.96}}, "charge_e": 2.43, "volume_Å³": 4.2, "moment_μB": 0.0}, "jump_Å": 3.54, "neighbours_left_behind": 8, "other_atoms_that_moved_over_1_Å": ["Mo 1.5"], "band": [[0.0, 0.0], [0.5, 0.35], [1.2, 0.7], [1.7, 1.07], [2.3, 1.01], [2.9, 0.95], [3.3, 0.76], [3.5, 1.03], [3.5, 0.85], [3.5, 0.53], [3.5, 0.5]], "band's_warnings": ["neb_end_point"], "other_bands'_tops_eV": ["1.07", "1.07", "1.11", "1.29", "1.29", "1.68 (unfinished)"], "moved_with_spin": false, "rise_in_the_cell's_pressure_from_start_to_top_GPa": -0.01}}, {"cell": 2, "doubts": ["Some of these results are doubtful; see the notes after them."], "solution_energy_eV": {"r²SCAN": -1.06, "PBEsol": -1.43, "RPBE": -0.85}, "barrier_eV": {"r²SCAN": 0.83, "PBEsol": 1.31, "RPBE": 0.99}, "top_over_the_element_eV": {"r²SCAN": -0.23, "PBEsol": -0.12, "RPBE": 0.13}, "end_over_start_eV": {"r²SCAN": 0.66, "PBEsol": 0.77, "RPBE": 0.65}, "log10_of_the_hop's_rate_per_s": {"100 °C": {"r²SCAN": 1.7, "PBEsol": -4.8, "RPBE": -0.4, "spread": 6.5}, "400 °C": {"r²SCAN": 6.9, "PBEsol": 3.3, "RPBE": 5.8, "spread": 3.6}}, "in_r²SCAN": {"start's_distance_from_the_void_Å": 0.4, "at_the_start": {"neighbours": {"Mo": {"count": 7, "shortest_Å": 2.65, "mean_Å": 2.83}, "N": {"count": 4, "shortest_Å": 1.85, "mean_Å": 2.0}}, "charge_e": 2.33, "volume_Å³": 4.2, "moment_μB": 0.0, "atoms_near": "N 1.33 1.29 -0.03; N 1.23 -1.41 -0.60; N -1.13 1.43 -0.74; N 0.76 -0.67 1.98; N -1.06 -1.64 -1.74; Mo 2.48 -0.49 0.78; Mo -1.32 -0.90 2.20; Mo 0.67 1.84 -1.91; N -2.58 0.02 0.93; Mo -1.66 1.79 1.34; Mo 0.72 -0.98 -2.58; Mo -2.37 -1.63 -0.29; N -0.88 -2.69 1.27; Mo -0.01 -3.11 -0.58; N 0.09 2.48 2.31; Mo -3.06 1.15 -1.01; Mo 1.43 3.09 0.62; N -0.21 0.61 -3.47"}, "host_atoms_displaced_over_1_Å_at_the_start": {}, "rise_in_the_cell's_pressure_on_insertion_GPa": 0.75, "estimated_change_at_a_relaxed_volume_eV": {"solution_energy": -0.01, "barrier": -0.02}, "at_the_top": {"neighbours": {"Mo": {"count": 5, "shortest_Å": 2.44, "mean_Å": 2.74}, "N": {"count": 4, "shortest_Å": 1.83, "mean_Å": 1.91}}, "charge_e": 2.47, "volume_Å³": 3.7, "moment_μB": 0.0, "atoms_near": "N 1.46 0.61 -0.93; N 0.44 -1.48 1.04; N -0.40 1.47 1.20; N -1.28 0.49 -1.45; Mo -2.27 0.78 0.43; Mo 2.19 -1.59 -0.20; Mo 1.22 2.47 -0.21; Mo -1.66 -1.74 1.43; Mo 0.42 0.98 -2.78; N 0.99 -2.43 -1.53; N 2.81 -0.09 1.28; N -2.95 -1.11 0.03; Mo -1.54 2.63 -1.46; Mo 1.78 -1.19 2.62; Mo -1.35 0.79 3.04; N 0.62 0.26 3.42"}, "moving_most_across_the_top": "Mo, 3.8 Å from the guest", "at_the_end": {"neighbours": {"Mo": {"count": 7, "shortest_Å": 2.66, "mean_Å": 2.81}, "N": {"count": 5, "shortest_Å": 1.85, "mean_Å": 1.97}}, "charge_e": 2.49, "volume_Å³": 3.4, "moment_μB": 0.0, "cell's_moment_μB": 0.5}, "jump_Å": 2.49, "neighbours_left_behind": 6, "other_atoms_that_moved_over_1_Å": ["Mo 1.4"], "band": [[0.0, 0.0], [0.2, 0.22], [1.0, 0.55], [1.4], [1.5, 0.59], [2.4, 0.64], [2.5, 0.57]], "band's_warnings": ["neb_end_point"], "other_bands'_tops_eV": ["1.12", "1.13 (unfinished)", "1.54 (unfinished)", "2.58 (unfinished)", "3.01 (unfinished)"], "moved_with_spin": false, "rise_in_the_cell's_pressure_from_start_to_top_GPa": 0.66}, "notes_on_the_results": {"doubts": ["The motion across the top is chiefly that of other atoms, so the barrier of the hopping atom's own step may differ."]}}, {"cell": 2, "took_the_site_of_a_host_atom": "Mo", "barrier_eV": {"r²SCAN": 1.9, "PBEsol": 1.48, "RPBE": 1.45}, "end_over_start_eV": {"r²SCAN": 0.91, "PBEsol": 0.7, "RPBE": 0.53}, "log10_of_the_hop's_rate_per_s": {"100 °C": {"r²SCAN": -12.8, "PBEsol": -7.1, "RPBE": -6.6, "spread": 6.2}, "400 °C": {"r²SCAN": -1.1, "PBEsol": 2.1, "RPBE": 2.3, "spread": 3.4}}, "in_r²SCAN": {"start's_distance_from_the_void_Å": 2.1, "at_the_start": {"neighbours": {"Mo": {"count": 1, "shortest_Å": 2.81, "mean_Å": 2.81}, "N": {"count": 3, "shortest_Å": 1.85, "mean_Å": 1.88}}, "charge_e": 2.25, "volume_Å³": 5.5, "moment_μB": 0.0, "atoms_near": "N -1.36 -1.17 0.45; N -0.28 1.48 1.15; N -0.43 0.65 -1.73; Mo 2.56 -1.15 -0.15; N 2.63 0.60 -0.95; N -0.03 -2.30 -2.03; N -0.02 -1.26 2.91; Mo 0.23 0.80 3.11; Mo 1.42 0.86 -2.78; Mo -2.24 2.14 1.09; Mo -1.69 -2.72 -0.86; Mo 1.08 2.98 1.00; N -2.98 0.38 1.54; N 0.93 3.09 -1.08; Mo -0.91 -0.83 -3.21; Mo -2.72 0.93 -1.88; Mo -3.32 -0.92 0.12; Mo 2.15 -1.00 2.53; Mo -2.01 -0.94 2.70; N -2.73 -1.16 -1.90; N 1.86 -2.83 1.13"}, "host_atoms_displaced_over_1_Å_at_the_start": {"Mo": 2, "N": 8}, "estimated_change_at_a_relaxed_volume_eV": {"barrier": -0.01}, "at_the_top": {"neighbours": {"Mo": {"count": 7, "shortest_Å": 2.47, "mean_Å": 2.88}, "N": {"count": 2, "shortest_Å": 1.83, "mean_Å": 1.88}}, "charge_e": 2.16, "volume_Å³": 5.9, "moment_μB": 0.0, "atoms_near": "N -1.08 1.13 0.96; N 1.46 -0.06 -1.26; N -1.61 0.14 -1.81; Mo 1.48 -1.93 -0.45; N 1.57 1.78 0.97; Mo -2.70 0.42 0.12; Mo 0.94 -1.51 2.23; N -0.05 2.51 -1.60; Mo -0.34 2.95 0.39; Mo -1.00 0.17 2.84; Mo 1.86 2.12 -1.07; N -2.59 -1.57 0.19; Mo 0.17 0.22 -3.09; N 2.75 -1.21 1.14; Mo 1.34 1.48 2.90; N -1.33 -1.85 2.72; N 0.69 -3.38 0.86"}, "moving_most_across_the_top": "the guest", "at_the_end": {"neighbours": {"Mo": {"count": 6, "shortest_Å": 2.56, "mean_Å": 2.73}, "N": {"count": 3, "shortest_Å": 1.84, "mean_Å": 1.88}}, "charge_e": 2.34, "volume_Å³": 4.2, "moment_μB": 0.0}, "jump_Å": 2.24, "neighbours_left_behind": 2, "other_atoms_that_moved_over_1_Å": ["Mo 1.7"], "band": [[0.0, 0.0], [0.1, 0.13], [0.3], [0.4, 0.86], [0.6, 1.24], [1.3, 1.87], [1.9, 1.2], [2.2, 0.88]], "other_bands'_tops_eV": ["1.96", "2.73 (unfinished)", "5.26 (unfinished)"], "moved_with_spin": false, "rise_in_the_cell's_pressure_from_start_to_top_GPa": 0.35}}, {"cell": 3, "took_the_site_of_a_host_atom": "Mo", "solution_energy_eV": {"r²SCAN": -1.87, "PBEsol": -1.89, "RPBE": -1.58}, "barrier_eV": {"r²SCAN": 2.01, "PBEsol": 2.2, "RPBE": 2.21}, "top_over_the_element_eV": {"r²SCAN": 0.14, "PBEsol": 0.31, "RPBE": 0.63}, "end_over_start_eV": {"r²SCAN": 1.92, "PBEsol": 2.25, "RPBE": 2.19}, "log10_of_the_hop's_rate_per_s": {"100 °C": {"r²SCAN": -14.3, "PBEsol": -16.8, "RPBE": -17.0, "spread": 2.7}, "400 °C": {"r²SCAN": -1.9, "PBEsol": -3.3, "RPBE": -3.4, "spread": 1.5}}, "in_r²SCAN": {"start's_distance_from_the_void_Å": 2.7, "at_the_start": {"neighbours": {"Mo": {"count": 4, "shortest_Å": 2.81, "mean_Å": 3.04}, "N": {"count": 4, "shortest_Å": 1.83, "mean_Å": 1.88}}, "charge_e": 2.52, "volume_Å³": 3.6, "moment_μB": 0.0, "cell's_moment_μB": 0.5, "atoms_near": "N 1.60 0.89 -0.02; N -0.99 1.08 -1.16; N -0.87 -0.06 1.65; N -0.34 -1.64 -0.97; N 1.63 -1.72 1.12; Mo -0.87 -0.42 -2.64; N 1.21 0.26 -2.67; Mo -2.65 1.10 1.04; Mo 2.98 -0.24 0.92; Mo 0.62 -1.13 2.91; N -3.13 -0.68 0.27; Mo 0.36 2.00 -2.52; Mo 0.96 -3.12 -0.32; Mo -2.40 -1.93 -1.15; Mo -2.29 -1.65 1.87; Mo 2.96 0.51 -1.59; N 2.00 0.33 2.81"}, "host_atoms_displaced_over_1_Å_at_the_start": {"Mo": 1, "N": 1}, "rise_in_the_cell's_pressure_on_insertion_GPa": 1.41, "estimated_change_at_a_relaxed_volume_eV": {"solution_energy": -0.04, "barrier": 0.02}, "at_the_top": {"neighbours": {"Mo": {"count": 5, "shortest_Å": 2.68, "mean_Å": 2.97}, "N": {"count": 5, "shortest_Å": 1.89, "mean_Å": 2.04}}, "charge_e": 2.52, "volume_Å³": 3.9, "moment_μB": 0.0, "atoms_near": "N 1.50 -0.48 -1.04; N -0.90 -1.56 0.79; N 1.25 1.32 0.98; N -1.20 -0.34 -1.71; N -1.55 0.98 1.13; Mo -2.61 -0.60 -0.06; N 0.58 2.03 -1.75; N 1.77 -1.41 1.69; Mo 2.39 1.43 -0.83; Mo 0.30 0.43 -3.00; Mo -1.62 -0.68 2.52; Mo -0.10 2.33 2.11; Mo 2.78 -1.90 -0.19; Mo 2.59 0.25 2.23; Mo 0.49 -2.87 1.87"}, "moving_most_across_the_top": "Mo, 3.4 Å from the guest", "at_the_end": {"neighbours": {"Mo": {"count": 7, "shortest_Å": 2.89, "mean_Å": 2.99}, "N": {"count": 4, "shortest_Å": 1.88, "mean_Å": 1.93}}, "charge_e": 2.51, "volume_Å³": 3.9, "moment_μB": 0.0}, "jump_Å": 2.11, "neighbours_left_behind": 3, "other_atoms_that_moved_over_1_Å": [], "band": [[0.0, 0.0], [0.1, 0.28], [0.8, 0.92], [1.3, 0.67], [1.2, 0.61], [1.3, 0.92], [1.7, 1.49], [1.9, 1.55], [1.9, 1.97], [2.0, 1.82], [2.1, 1.8]], "other_bands'_tops_eV": ["4.62", "5.37", "2.38 (unfinished)", "4.09 (unfinished)"], "moved_with_spin": false, "rise_in_the_cell's_pressure_from_start_to_top_GPa": -0.52}}, {"cell": 3, "solution_energy_eV": {"r²SCAN": -1.2, "PBEsol": -1.05, "RPBE": -1.02}, "barrier_eV": {"r²SCAN": 1.38, "PBEsol": 1.41, "RPBE": 1.47}, "top_over_the_element_eV": {"r²SCAN": 0.18, "PBEsol": 0.36, "RPBE": 0.45}, "end_over_start_eV": {"r²SCAN": 0.74, "PBEsol": 0.87, "RPBE": 0.89}, "log10_of_the_hop's_rate_per_s": {"100 °C": {"r²SCAN": -5.7, "PBEsol": -6.1, "RPBE": -7.0, "spread": 1.3}, "400 °C": {"r²SCAN": 2.8, "PBEsol": 2.6, "RPBE": 2.1, "spread": 0.7}}, "in_r²SCAN": {"start's_distance_from_the_void_Å": 3.2, "at_the_start": {"neighbours": {"Mo": {"count": 6, "shortest_Å": 2.81, "mean_Å": 2.99}, "N": {"count": 4, "shortest_Å": 1.79, "mean_Å": 1.83}}, "charge_e": 2.51, "volume_Å³": 3.4, "moment_μB": 0.0, "atoms_near": "N -1.55 -0.07 -0.90; N -0.37 -0.08 1.77; N 1.22 -1.28 -0.46; N 0.89 1.60 -0.45; Mo 2.73 0.52 -0.40; Mo 0.13 2.59 1.19; Mo -2.33 1.68 -0.16; N 2.51 0.21 1.66; Mo 0.15 -3.03 -0.33; Mo 1.20 -1.57 -2.48; Mo -1.37 0.69 -2.81; Mo 1.14 0.64 3.02; Mo -0.43 -1.79 2.87; N -1.81 2.35 1.68; Mo -0.55 3.07 -1.51; N 2.57 0.19 -2.44; Mo -1.59 0.87 3.05; N -0.34 -2.75 -2.30"}, "host_atoms_displaced_over_1_Å_at_the_start": {"Mo": 1, "N": 2}, "rise_in_the_cell's_pressure_on_insertion_GPa": 2.88, "estimated_change_at_a_relaxed_volume_eV": {"solution_energy": -0.16, "barrier": 0.06}, "at_the_top": {"neighbours": {"Mo": {"count": 2, "shortest_Å": 2.63, "mean_Å": 2.74}, "N": {"count": 4, "shortest_Å": 1.79, "mean_Å": 1.94}}, "charge_e": 2.48, "volume_Å³": 3.9, "moment_μB": 0.0, "atoms_near": "N 0.81 0.76 1.40; N -0.78 0.85 -1.37; N -0.27 -1.69 0.85; N 2.08 -0.38 -0.87; Mo 1.11 -2.22 -0.87; N -1.95 0.76 1.63; Mo 0.85 -0.89 2.58; Mo -1.57 2.70 -0.78; Mo -0.53 1.68 2.71; Mo -1.82 -2.72 -0.23; N 1.71 2.56 -1.25; N -2.80 -1.24 -1.36; N -0.77 3.07 1.18; N 0.64 -1.79 -2.82; Mo 1.20 3.23 0.64; Mo -1.32 -1.99 -2.63; Mo -0.27 1.82 -3.06; Mo -2.66 0.80 -2.27; Mo -2.30 -0.89 2.61"}, "moving_most_across_the_top": "the guest", "at_the_end": {"neighbours": {"Mo": {"count": 6, "shortest_Å": 2.87, "mean_Å": 3.0}, "N": {"count": 4, "shortest_Å": 1.81, "mean_Å": 1.86}}, "charge_e": 2.5, "volume_Å³": 3.7, "moment_μB": 0.0}, "jump_Å": 2.02, "neighbours_left_behind": 6, "other_atoms_that_moved_over_1_Å": ["N 1.6"], "band": [[0.0, 0.0], [0.2, 0.2], [1.1, 0.31], [1.3, 0.24], [1.4, 0.32], [1.1, 0.21], [1.1, 0.58], [1.2, 0.98], [1.5, 1.51], [2.0, 0.87]], "other_bands'_tops_eV": ["3.58", "7.12 (unfinished)"], "moved_with_spin": false, "rise_in_the_cell's_pressure_from_start_to_top_GPa": -0.64}}], "run_times": ["a search for paths on the learned potential PET-MAD-S 1.6 (113 atoms): 7,719 s on 16 vCPUs (AMD EPYC).", "r²SCAN relaxations and elastic bands in our DFT code, for a guest in a void, 20 runs (113 atoms): 37 to 124 s each on one H200.", "searches for saddles and their ends with a learned potential, and not DFT, 9 runs (113 atoms): 49 to 179 s each on one shared H100.", "a search for paths on the learned potential PET-MAD-S 1.6, 5 runs (113 atoms): 1,834 to 4,575 s each on 4 vCPUs (AMD EPYC).", "searches for lower electronic states, and single points in r²SCAN, PBEsol and RPBE, in our DFT code, 9 runs (112 to 113 atoms): 28 to 138 s each on one H200.", "r²SCAN relaxation of an element's crystal in our DFT code (1 atoms): 6 s on 8 vCPUs (AMD EPYC).", "PBEsol relaxation of an element's crystal in our DFT code (1 atoms): 5 s on 8 vCPUs (AMD EPYC).", "RPBE relaxation of an element's crystal in our DFT code (1 atoms): 6 s on 8 vCPUs (AMD EPYC).", "searches for lower electronic states, and single points in r²SCAN, PBEsol and RPBE, in our DFT code (112 atoms): 51 s on one H100."]}